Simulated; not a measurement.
{"formula": "Sr5Mo2N7", "space_group": "P-1", "property": "surface energy and band edges", "of": {"face": "(0 0 1)", "termination": "Mo, with N at 0.09 Å beneath it as cut"}, "method": {"name": "r²SCAN on a slab, with HSE06 for the band edges that are marked so", "program": "dft", "known_error": "In our tests on ten faces, ionisation energies were on average 0.4 eV off in HSE06 and 0.8 in r²SCAN, and up to 1.1 and 1.7 too low (MgO), and seven faces' affinities 0.3 and 0.4 eV off on average, and up to 0.9 and 1.2; the surface energy is untested."}, "notes": ["The band edges given are the crystal's own.", "The surface stress is rough: in our test on one face of a metal, it went from 0.8 to 1.9 N/m with the mesh and the thickness.", "The cut breaks 13.4 Sr–N (2.56 to 2.82 Å) and 3.3 Mo–N (2.03 Å) bonds per nm², for the two new faces together.", "The slab is bare and stoichiometric. A learned potential (PET-OMat) chose its cut and starting positions, from which r²SCAN relaxed it, with its middle held. A reconstruction may have been missed.", "The remaining notes are on the crystal's structure and ground state.", "The gap in r²SCAN is typically 20 to 30% too narrow, by our tests."], "caution": "Some of these results are doubtful; see the notes after them.", "structure": {"cell": {"a": 6.453, "b": 9.26, "c": 9.316, "alpha": 64.71, "beta": 83.38, "gamma": 89.38}, "sites": [["Sr", "2i", 0.0959, 0.2087, 0.4241], ["Sr", "2i", 0.2057, 0.4158, 0.6483], ["Sr", "2i", 0.237, 0.0115, 0.0595], ["Sr", "2i", 0.3473, 0.5904, 0.1746], ["Sr", "2i", 0.3972, 0.845, 0.7383], ["Mo", "2i", 0.0783, 0.3563, 0.0252], ["Mo", "2i", 0.3802, 0.785, 0.4134], ["N", "2i", 0.0318, 0.5518, 0.8234], ["N", "2i", 0.0892, 0.8082, 0.9645], ["N", "2i", 0.15, 0.6729, 0.3989], ["N", "2i", 0.2694, 0.9491, 0.4584], ["N", "2i", 0.3476, 0.2991, 0.0514], ["N", "2i", 0.451, 0.1359, 0.783], ["N", "2i", 0.4672, 0.3465, 0.4223]], "relaxed_in": "r²SCAN", "starting_structure": "a measured one from the Crystallography Open Database", "slab": {"atoms": 84, "thickness_A": 25.1, "surface_cell": {"a": 6.45, "b": 9.26, "gamma": 89.4}}}, "values": {"surface_energy_J_per_m2": 1.26, "ionisation_energy_eV": 3.57, "electron_affinity_eV": 2.15, "ionisation_energy_hse06_eV": 4.0, "electron_affinity_hse06_eV": 1.91, "work_function_eV": 3.24, "gap_at_face_eV": 0.0, "tensile_surface_stress_averaged_over_directions_N_per_m": -0.2, "outer_atoms_move_out_from_slab_middle_A": {"Mo": -0.12}}, "ground_state": {"method": "r²SCAN", "program": "dft", "energy_above_hull_meV_per_atom": 0, "magnetic_order": "none"}, "notes_on_the_results": {"notes": ["The face has states of its own at the Fermi level. Moments or a larger reconstruction could open a gap and lower the energy.", "HSE06 was run on a mesh that is coarse for a slab with no gap, so its band edges are less sure.", "Another cut of this face, which the learned potential puts about as low or lower, wasn't calculated to the end or failed a check."]}, "run_times": {"this_property": ["The learned potential PET-OMat, first guess at the structure, which DFT may not use (28 atoms): 15 s on 4 vCPUs (AMD EPYC).", "The learned potential PET-OMat, screening and relaxations of candidate slabs, 4 runs: from 2.6 min (at most 128 atoms, 1 face) to 7.8 min (at most 128 atoms, 14 faces) on 16 vCPUs, summing to 18 min.", "r²SCAN relaxation in a fixed cell, 7 runs (cell with vacuum): from 29 s (56 atoms, 6 k-points, 6 steps) to 2.2 min (84 atoms, 24 k-points, 6 steps) on 16 vCPUs (AMD EPYC), summing to 8.5 min.", "r²SCAN single point, 15 runs: from 13 s (28 atoms, 36 k-points) to 5.0 min (84 atoms, 54 k-points, cell with vacuum) on 16 vCPUs (AMD EPYC), summing to 19 min.", "r²SCAN single point with band energies, 4 runs: from 11 s (28 atoms, 24 k-points, bands at 1 k-point) to 1.9 min (84 atoms, 20 k-points, bands at 17 k-points, cell with vacuum) on 16 vCPUs (AMD EPYC), summing to 3.8 min.", "HSE06 single point with band energies (28 atoms, 36 k-points, bands at 2 k-points): 42 s on 32 vCPUs (AMD EPYC).", "HSE06 single point, 3 runs (56 atoms, cell with vacuum): from 95 s (4 k-points) to 4.3 min (12 k-points) on 16 vCPUs (AMD EPYC), summing to 8.3 min.", "Together these used 16 vCPU-hours.", "These runs were for 4 cuts of its faces together."]}}